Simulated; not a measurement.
{"formula": "MgCdSe2", "space_group": "P-4m2", "property": "point defect", "of": {"defect": "interstitial Se"}, "method": {"name": "HSE06 supercell at one k-point, with the atoms held where r²SCAN+rVV10 left them after a search in PBEsol, and corrected for its size", "program": "VASP 6.6.1, with our DFT code for the band gap and the permittivities, and pydefect 0.10.1 for the correction", "known_error": "This sort of defect wasn't checked systematically, but donors' levels deeper than 0.1 eV were 0.3 eV from measured ones on average, and anion vacancies' 0.5 eV."}, "notes": ["Charges from +2 to −2 were calculated, in a supercell of 48 atoms whose images lie 11.3 Å apart. There, at one k-point, VASP relaxed 17 defect structures with PBEsol, and then, with r²SCAN+rVV10, the best at each charge that the defect held. A relaxation stops, often at its first step in the second functional, once it is predicted to gain under 4 meV more in the first or 8 meV in the second, and that gain is counted. One that runs out of steps may have up to 50 meV left. The size correction (after Kumagai and Oba) uses a static permittivity of 7.9 to 8.1 by axis.", "Each charge's spin was chosen in PBEsol, at a k-point that splits degenerate levels, so a higher one may be the true one. Only a few of its possible places were calculated, so a lower one may have been missed. Only the nearest neighbours are listed, so longer bonds may be left out.", "The remaining notes are on the crystal's structure and ground state.", "The gap in r²SCAN+rVV10 is typically 20 to 30% too narrow, by our tests."], "caution": "Some of these results are doubtful; see the notes after them.", "structure": {"cell": {"a": 4.259, "c": 5.991}, "sites": [["Mg", "1a", 0, 0, 0], ["Cd", "1c", 0.5, 0.5, 0.5], ["Se", "2g", 0, 0.5, 0.2388]], "relaxed_in": "r²SCAN+rVV10", "starting_structure": "a calculated one, made by putting other elements into a structure from the Materials Project or the Crystallography Open Database and relaxing it with the learned potential PET-OMat"}, "values": {"host_band_gap_eV": 2.49, "stable_charges": [2, 1, 0], "transition_levels": [{"charges": "+2/+1", "above_valence_band_eV": 0.02, "below_conduction_band_eV": 2.47}, {"charges": "+1/0", "above_valence_band_eV": 0.38, "below_conduction_band_eV": 2.12}]}, "ground_state": {"method": "r²SCAN+rVV10", "program": "our DFT code", "energy_above_hull_meV_per_atom": 14, "magnetic_order": "none"}, "notes_on_the_results": {"notes": ["VASP then ran HSE06 on five of the defect's structures and on the perfect cell, with the atoms held. Those are the states that were stable in r²SCAN or might become so, and the hybrid hasn't tested any other charge. The valence-band top is the perfect cell's highest level, moved by r²SCAN's step from its k-point to the true top, and the gap of 2.5 eV is HSE06's by our DFT code.", "As the Fermi level rises through the gap, the defect's charge goes from +2 to +1, then 0. (+2/+1) lies 0.02 eV above the valence-band top and 2.47 eV below the conduction-band bottom. (+1/0) lies 0.38 eV above the valence-band top and 2.12 eV below the conduction-band bottom. No negative state was found to be stable in the gap (though the crossing (0/−2) lies only 0.33 eV inside the conduction band).", "Counting from the valence-band top, the study from r²SCAN+rVV10's energies, in the same gap, has (+1/0) at 0.43 eV.", "At a charge of 0, it has 1 Se at 2.42 Å, 1 Cd at 2.61 Å and 2 Mg at 2.67 Å, and one Se atom has moved 1.3 Å away from it. At a charge of +1, with one unpaired electron and 64% of the atoms' spin on two Se, it has 1 Se at 2.36 Å, 1 Cd at 2.72 Å and 2 Mg at 2.74 Å, and one Se atom has moved 1.2 Å away from it. At a charge of +2, it has 3 Se at 2.53 to 2.58 Å, 1 Cd at 2.87 Å and 2 Mg at 2.88 Å.", "So near the valence-band top, and at so high a charge, (+2/+1) may not lie in the gap at all, given the error of the correction for the cell's size.", "The level (+2/+1) lies so near the valence-band top that the charge +2 may not be stable. HSE06 often makes so wide a gap too narrow, by a few tenths of an eV or, in the widest, by over 2 eV, so levels may lie further from one edge or both than is given, and one just inside the true gap may be missed."]}, "run_times": {"this_property": ["Our DFT code, r²SCAN single point, 2 runs (4 atoms): 3 s (96 k-points) and 7 s (360 k-points) on 4 vCPUs (Intel Xeon).", "Our DFT code, r²SCAN single point with band energies, 3 runs (4 atoms): from 4 s (96 k-points, bands at 3 k-points) to 7 s (96 k-points, bands at 78 k-points) on 4 vCPUs (Intel Xeon), summing to 16 s.", "Our DFT code, HSE06 single point (4 atoms, 108 k-points): 14 s on 16 vCPUs (Intel Xeon).", "Our DFT code, r²SCAN DFPT Γ-point phonons, permittivity and Born charges with their ground state (4 atoms, 150 k-points, 600-point k-mesh for the field's response in a reduced basis): 3.1 min on 4 vCPUs (Intel Xeon).", "pydefect, finite-size charge corrections, 20 runs: 2 s each on 4 vCPUs, summing to 40 s.", "Its runs, timed or not, include those on the perfect crystal, and the semilocal search for the defect's structures."]}}